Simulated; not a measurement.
{"formula": "NiBiAs", "space_group": "Pmn2_1", "property": "band gap", "method": {"name": "HSE06, without phonons or spin–orbit coupling, but for the values that name the coupling", "program": "dft", "known_error": "In our tests HSE06 closed several narrow gaps, of up to 0.3 eV, and an optical one of 0.75 eV. A zero can also be false where the real crystal has a lower symmetry."}, "values": {"band_gap_eV": 0.0, "band_gap_with_spin_orbit_eV": 0.0}, "structure": {"cell": {"a": 3.785, "b": 5.055, "c": 6.235}, "sites": [["Ni", "2a", 0, 0.2014, 0], ["Bi", "2a", 0, 0.4643, 0.3675], ["As", "2a", 0, 0.0307, 0.6479]], "relaxed_in": "r²SCAN", "starting_structure": "a calculated one from the Alexandria database"}, "ground_state": {"method": "r²SCAN", "program": "dft", "energy_above_hull_meV_per_atom": 93, "band_gap_eV": 0.0, "band_gap_with_spin_orbit_eV": 0.0, "magnetic_order": "none"}, "notes_on_the_results": {"notes": ["When HSE06 is made self-consistent with spin–orbit coupling, there is still no gap."]}, "run_times": {"this_property": ["HSE06 single point with band energies (6 atoms, 180 k-points, bands at 8 k-points): 58 s on 16 vCPUs (Intel Xeon).", "r²SCAN+SOC single point with band energies (6 atoms, 224 k-points, with a search for the band edges over many further k-points): 13 s on 16 vCPUs (Intel Xeon).", "HSE06+SOC single point with band energies (6 atoms, 180 k-points, bands at 3 k-points): 5.0 min on 16 vCPUs (Intel Xeon).", "Together these used 98 vCPU-minutes."]}}